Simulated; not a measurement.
{"formula": "YSi3N5", "space_group": "P2_12_12_1", "property": "point defect", "of": {"defect": "V on Y's site"}, "method": {"name": "r²SCAN supercell at one k-point, searched from several starting structures in PBEsol, relaxed in VASP, given its energies by single points in our DFT code, corrected for its size, and set against HSE06's band edges", "program": "VASP 6.6.1 for the supercells' structures, with our DFT code for their energies, our DFT code for the band edges and the permittivity, and pydefect 0.10.1 for the correction", "known_error": "Twenty-nine levels of Ti to Cu, nearly all in tetrahedral semiconductors, were 0.2 eV from measured ones on average, but both in gaps of over 3.5 eV were 0.8 too high; formation energies were 0.5 eV off for Schottky and Frenkel pairs, nearly all in halides, and a like calculation of neutral oxygen vacancies was 0.8 eV off. All those tests but the oxygen vacancies' had VASP's energies for the supercells, and not our DFT code's. The cells weren't relaxed again in our DFT code, which would usually change the energies only slightly. A capture's relaxation and emission peak are more sensitive to that."}, "notes": ["Charges from +2 to −2 were calculated, in a supercell of 72 atoms whose images lie 9.1 Å apart. There, at one mean-value k-point, away from Γ, VASP relaxed 30 defect structures with PBEsol, and then, with r²SCAN, the best at each charge that the defect held. A relaxation stops, often at its first step in the second functional, once it is predicted to gain under 4 meV more in the first or 8 meV in the second, and that gain is counted. One that runs out of steps may have up to 50 meV left. The size correction (after Kumagai and Oba) uses a static permittivity of 12.4 to 17.3 by axis.", "Where V has a partly filled d or f shell, its levels are less sure, since r²SCAN misplaces such a shell.", "The remaining notes are on the crystal's structure and ground state.", "The gap in r²SCAN is typically 20 to 30% too narrow, by our tests."], "caution": "Some of these results are doubtful; see the notes after them.", "structure": {"cell": {"a": 4.715, "b": 7.74, "c": 11.158}, "sites": [["Y", "4a", 0.0034, 0.0536, 0.3201], ["Si", "4a", 0.0039, 0.7914, 0.5824], ["Si", "4a", 0.0318, 0.6626, 0.8354], ["Si", "4a", 0.0412, 0.9634, 0.0399], ["N", "4a", 0.0782, 0.8431, 0.9163], ["N", "4a", 0.1812, 0.8819, 0.1693], ["N", "4a", 0.183, 0.7045, 0.6994], ["N", "4a", 0.2048, 0.4782, 0.9002], ["N", "4a", 0.2275, 0.1452, 0.9839]], "relaxed_in": "r²SCAN", "starting_structure": "a guess, made by putting other elements into another crystal's structure, and relaxing or resizing it with learned potentials"}, "values": {"host_band_gap_eV": 5.14, "stable_charges": [2, 1, 0, -1, -2], "further_charges_may_be_stable": true, "transition_levels": [{"charges": "+2/+1", "above_valence_band_eV": null, "below_conduction_band_eV": null}, {"charges": "+1/0", "above_valence_band_eV": 1.19, "below_conduction_band_eV": 3.95}, {"charges": "0/-1", "above_valence_band_eV": 2.64, "below_conduction_band_eV": 2.5}, {"charges": "-1/-2", "above_valence_band_eV": 4.76, "below_conduction_band_eV": 0.38}], "formation_energy_with_fermi_level_at_valence_band_top_eV": {"+2": null, "+1": 1.58, "0": 2.77, "-1": 5.41, "-2": 10.17}, "formation_energy_with_fermi_level_in_mid_gap_eV": 2.77, "growth_for_these_energies": {"favours_the_defect": "most", "chemical_potentials_from_elements_at_0_K_eV": {"V": -1.68, "Y": -3.21}, "in_equilibrium_with": ["the phases into which the crystal would decompose, in its place", "solid Si₃N₄ from the Materials Project", "solid Y₃Si₆N₁₁ from the Materials Project", "solid VN from the Materials Project"]}, "unpaired_electrons": {"+2": 2, "+1": 1, "0": 2, "-1": 3, "-2": 4}, "capture_of_a_carrier": {"charge_before": -1, "captures": "hole", "zero_phonon_line_eV": 2.64, "relaxation_energy_eV": 0.77, "mean_phonon_energy_meV": 66, "huang_rhys_factor": null, "classical_barrier_to_nonradiative_capture_eV": null, "emission_peak_if_radiative_eV": 1.87, "emission_width_at_300_K_eV": 0.57}}, "ground_state": {"method": "r²SCAN", "program": "our DFT code", "energy_above_hull_meV_per_atom": 31, "magnetic_order": "none"}, "notes_on_the_results": {"notes": ["Aligned by the mean electrostatic potential, HSE06's valence-band top lies 0.61 eV below r²SCAN's, and its conduction-band bottom 0.21 eV above r²SCAN's, whose gap is 4.33 eV with the supercell's settings. Unless it is said below, a deep level stays put while those edges move, so its depth changes by that edge's shift.", "The formation energies and levels are from single points in our DFT code with r²SCAN, at the same k-point, on the structures that VASP relaxed: the perfect cell's and the defect's at charges of +2, +1, 0, −1 and −2. The elements' energies are our DFT code's too, as the chemical potentials are. The structures, the spins, the orbitals that decide which states count and the relaxation that follows a capture are VASP's. So are r²SCAN's own gap and band edges above, and the energy by which the perfect crystal traps a carrier, which therefore compares only roughly with the energies here.", "It isn't clear whether one of its orbitals shifts with a band edge from r²SCAN to HSE06, which leaves its level (+2/+1) unsettled.", "At a charge of +2, with two unpaired electrons and 55% of the atoms' spin on one V, it has 4 N at 1.88 to 2.22 Å, where Y had 6 N at 2.30 to 2.74 Å (of which 2 N are now 3.22 to 3.54 Å away), and lies 0.8 Å off the site. At a charge of +1, with one unpaired electron and 84% of the atoms' spin on one V, it has 4 N at 1.86 to 2.29 Å, where Y had 6 N at 2.30 to 2.74 Å (of which 2 N are now 3.20 to 3.24 Å away), and lies 0.7 Å off the site. At a charge of 0, with two unpaired electrons and 92% of the atoms' spin on one V, it has 4 N at 1.94 to 2.21 Å, where Y had 6 N at 2.30 to 2.74 Å (of which 2 N are now 3.36 to 3.51 Å away), and lies 0.7 Å off the site. At a charge of −1, with three unpaired electrons and 96% of the atoms' spin on one V, it has 4 N at 2.11 to 2.36 Å, where Y had 6 N at 2.30 to 2.74 Å (of which 2 N are now 3.29 to 3.43 Å away), and lies 0.6 Å off the site. At a charge of −2, with four unpaired electrons and 91% of the atoms' spin on one V, it has 4 N at 2.15 to 2.39 Å, where Y had 6 N at 2.30 to 2.74 Å (of which 2 N are now 3.47 to 3.62 Å away), and lies 0.8 Å off the site.", "These energies put the crystal 31 meV per atom above its competing phases of other formulas, so it is taken as level with them, which narrows the chemical potentials' range or fixes them.", "At a charge of −1 the defect can capture a hole from the valence-band top, which frees 2.64 eV. The atoms then move, by 2.4 amu^½ Å in mass-weighted distance, and give 0.77 eV to phonons, so the emission peaks at 1.87 eV. Of that relaxation, 0.27 eV is the correction for the cell's size, mostly for the ions' polarisation beyond it. The motion and its forces are only those within the cell. By the forces that set off that motion, the phonons' mean energy is 66 meV. That makes the band 0.53 eV wide at half its height in the cold, and 0.57 eV at 300 K. The classical barrier to capture and the Huang–Rhys factor are too sensitive to the small forces that were left on the initial structure to be given. Any error in HSE06's gap passes into these energies. Stiff modes rule the phonons' mean energy, so a Huang–Rhys factor made from it would be a lower bound. This isn't the light of a transition within V's own d or f shells, which wasn't calculated. The hole is taken from its band's edge, though by this method it first traps itself in this crystal, by 0.58 eV, which would lower the zero-phonon line by as much. In our tests in GaN, this method's emission peaks were 0.15 to 0.9 eV too low.", "These numbers aren't settled, and are only for information. With the Fermi level at the valence-band top, the formation energy came out at 0.90 eV at a charge of +2. Counted from the valence-band top, the runs put the level (+2/+1) at 0.68 eV.", "N₂ is taken as no richer than at 1000 K and 1 bar, and all else is at 0 K. With the Fermi level less than 0.06 eV below the conduction-band bottom its energy is below zero, so it would form until it had pushed the Fermi level back.", "By this method, the last electron at a charge of −2 is bound hardly more deeply, if at all, than one that traps itself in the perfect crystal, which gains 0.51 eV with its self-interaction avoided. So it may belong or pass to the host, and that charge may not be stable. Only the nearest neighbours are listed, so longer bonds may be left out. HSE06 often makes so wide a gap too narrow, by a few tenths of an eV or, in the widest, by over 2 eV, so levels may lie further from one edge or both than is given, and one just inside the true gap may be missed. The edges' error also passes into the formation energies of charged states, and of those with a shallow or localised carrier."]}, "run_times": {"this_property": ["Our DFT code, r²SCAN single point (36 atoms, 30 k-points): 22 s on 4 vCPUs (AMD EPYC).", "Our DFT code, HSE06 single point with band energies (36 atoms, 18 k-points, bands at 6 k-points): 3.4 min on 16 vCPUs (AMD EPYC).", "Our DFT code, r²SCAN single point with band energies (36 atoms, 72 k-points, bands at 4 k-points): 16 s on 16 vCPUs (AMD EPYC).", "Our DFT code, r²SCAN DFPT Γ-point phonons, permittivity and Born charges with their ground state (36 atoms, 30 k-points, further k-points of its own for the field's response): 2.4 min on 16 vCPUs (AMD EPYC).", "pydefect, finite-size charge corrections, 28 runs: 2 to 4 s each on 4 vCPUs, summing to 74 s.", "Our DFT code, r²SCAN single point, 6 runs (72 atoms, 1 k-point): from 28 s to 91 s (spin-polarised, charged cell) on 4 vCPUs (Intel Xeon), summing to 6.7 min.", "Its runs, timed or not, include those on the perfect crystal, and any on an element, but not those behind its hull of competing phases."]}}